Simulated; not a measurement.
{"formula": "Ba4Mn3O7(BO3)", "space_group": "Amm2", "property": "lattice thermal conductivity", "of": {"temperature_K": 600}, "method": {"name": "the phonons' Boltzmann equation with three-phonon, four-phonon and isotope scattering but none by spins, and wave-like tunnelling between branches, on forces from r²SCAN+U", "program": "The DFT code, phono3py 4.13 and FourPhonon 1.3, with our own scripts for the force constants", "known_error": "In our tests near 300 K, some in PBEsol, crystals that were too anharmonic for this method or had imaginary modes came out at 0.3 to 4 times the measured value."}, "notes": ["The crystal is taken as perfectly ordered, and any mixing of its elements on one kind of site, as in a solid solution, would usually lower the conductivity, and greatly if their masses differ widely.", "The forces are those of the antiferromagnetic state that was calculated, at 0 K. Heat that the spins carry is left out, and so is their scattering of phonons. That scattering would lower the lattice's part, above all where the spins are disordered. In our test at 300 K, MnF₂, MnO and MnTe, and NiO and Fe₂O₃ with a U, came out at 0.7 to 1.4 times their measured conductivities, but Cr₂O₃ at 3.4 times.", "An element's sites are numbered in the order in which the structure lists them.", "Wavevectors q are in the reciprocal axes of the conventional cell. After ≡ comes the shortest equivalent one.", "The remaining notes are on the crystal's structure and ground state.", "In our tests on oxides, the gap in r²SCAN with a U missed measured ones by 0.5 eV on average, and was about as often too wide as too narrow.", "r²SCAN+U can choose the wrong magnetic order, or give one to a crystal that really has none."], "caution": "Some of these results are doubtful; see the notes after them.", "structure": {"cell": {"a": 3.853, "b": 16.743, "c": 7.832}, "sites": [["Ba", "4d", 0, 0.1256, -0.001], ["Ba", "4d", 0, 0.1287, 0.5], ["Mn", "2b", 0.5, 0, 0.7552], ["Mn", "4e", 0.5, 0.2412, 0.7494], ["B", "2b", 0.5, 0, 0.2031], ["O", "2a", 0, 0, 0.7255], ["O", "2b", 0.5, 0, 0.025], ["O", "4d", 0, 0.2474, 0.249], ["O", "4e", 0.5, 0.0729, 0.2837], ["O", "4e", 0.5, 0.1158, 0.7454], ["O", "4e", 0.5, 0.2476, 0.9998]], "relaxed_in": "r²SCAN+U (U = 1.7 eV on Mn)", "starting_structure": "a guess, made by putting other elements into another crystal's structure, and relaxing or resizing it with learned potentials"}, "values": {"conductivity_W_per_m_K": null}, "ground_state": {"method": "r²SCAN+U", "program": "dft", "energy_above_hull_meV_per_atom": 9, "magnetic_order": "antiferromagnetic"}, "notes_on_the_results": {"notes": ["The conductivity isn't settled, since the calculation gives its phonons a mean width of 15.1% of their frequencies, counting none as over 100%, which is too wide for the method, whose limit is 8%. That width may be the method's error, since the crystal has stiff bonds, with phonons up to 1314 cm⁻¹, and where such bonds swing, as in a molecular ion, this method can overstate four-phonon scattering. Without four-phonon scattering, whose calculated rates are unsure once they are so high, the mean width would be 6.7%. The fitted force constants give no imaginary phonon.", "The solution itself came to 1.16 W/(m K), as a mean over directions. That and the figures below may be far off, and count as no values. In our tests, crystals that were too anharmonic mostly came out at 0.4 to 0.9 times their measured conductivities, but CuI at 4 times. The force constants were fitted to the forces in 40 randomly displaced supercells, with Born charges found by perturbation theory with PBEsol+U, on the crystal as relaxed in that, with a U of 3.9 eV on Mn.", "By direction, the solution came to 1.52 W/(m K) along a, 0.94 along b and 1.02 along c.", "The heat capacity is 2.74 MJ/(m³ K). In displacements as large as classical thermal motion's, the cubic forces are 22% of the harmonic ones. The strongest bonds set that figure, which says little of a loosely held atom. Over all the modes, most of which carry little heat, the phonons' widths are on average 15.1% of their frequencies, and would be 6.7% without four-phonon scattering. Four-phonon collisions make 29% of the scattering of those that carry the heat.", "Half of the heat is carried by phonons below 213 cm⁻¹, and nine tenths below 468, in a spectrum that reaches 1314 and whose widest gap runs from 935 to 1168. Half is carried by free paths of over 0.89 nm, in modes that hold 5.8% of the heat capacity. Half is carried by phonons that are faster than 2.4 km/s, and half by those that live longer than 0.43 ps. These medians follow whichever modes still carry the heat, so more scattering can raise them.", "By frequency, in steps of 100 cm⁻¹ from zero, the shares of the heat are 31, 14, 25, 13, 8, 3 and 5%. By branch, counted from the lowest at each wavevector, the first 6 carry 0, 18, 7, 4, 1 and 1%, and the other 48 together 69%.", "These are the 8 modes with the largest shares of the heat on this mesh of 330 wavevectors, each with its number of equivalent wavevectors, its frequency, speed and lifetime, and their joint share: branch 2 at q = (1/11, 0, 1/5), ×4, 37 cm⁻¹, 3.0 km/s, 5.4 ps, 2.9%; branch 2 at q = (1/11, 0, 0), ×2, 26 cm⁻¹, 3.1 km/s, 6.3 ps, 2.2%; branch 3 at q = (0, 1/3, 0), ×2, 35 cm⁻¹, 4.9 km/s, 3.2 ps, 2.2%; branch 2 at q = (0, 1/3, 0), ×2, 22 cm⁻¹, 3.2 km/s, 7.2 ps, 2.1%; branch 4 at q = (1/11, 0, 1/5), ×4, 65 cm⁻¹, 4.6 km/s, 1.6 ps, 2.1%; branch 3 at q = (1/11, 0, 0), ×2, 48 cm⁻¹, 5.7 km/s, 1.7 ps, 2.0%; branch 2 at q = (1/11, 1/3, 1/5), ×8, 42 cm⁻¹, 2.8 km/s, 2.3 ps, 2.0%; branch 2 at q = (0, 0, 1/5), ×2, 27 cm⁻¹, 3.0 km/s, 4.2 ps, 1.4%. The modes nearest Γ also stand for the longer waves that the mesh misses, so their shares, and those of the lowest frequencies, depend on the mesh. The four-phonon rates are sampled at random, so the lifetime and share of a mode that is scattered mostly that way can be far off.", "It would be 43% higher without four-phonon scattering, the same with one isotope of each element, and the same by relaxation times, which treat every collision as resisting the flow. Tunnelling between modes gives 54% of it, or 0.63 W/(m K), which is left out of the shares of the heat above. Our own correction for the longest sound waves, which phono3py's mesh samples poorly, gives 3% of the conductivity. In grains of 100 nm, whose walls scatter every phonon, it is 1.14 W/(m K), or 98% as much. That includes 0.63 W/(m K) of tunnelling, which was calculated again with the walls' scattering added to the modes' widths. Of the heat in those grains, tunnelling aside, half is carried below 217 cm⁻¹ and nine tenths below 470, and the lowest three branches carry 23%. With tunnelling, the conductivity within such a grain is 1.50 W/(m K) along a, 0.92 along b and 1.01 along c. Tunnelling isn't calculated again for the mean values without four-phonon scattering and with one isotope of each element, but is held at 0.63 W/(m K).", "By the fitted force constants, the lowest optical mode at Γ is 56 cm⁻¹, with 82% of its kinetic energy on O (80% on O4); and the lowest mode of the waves that double the cell, at the zone-boundary point q = (0, 0, 1) ≡ (0, 1, 0), is 37 cm⁻¹, with 44% of its kinetic energy on O (37% on O4) and 43% on Ba (29% on Ba1 and 14% on Ba2). Under 40 cm⁻¹ the fit can be off by tens of cm⁻¹, and can hide a weak instability. A mode can be low because its atoms are heavy, so these shares needn't show which atom is held most loosely.", "At 600 K its phonons are strongly damped. Heat then also shifts their frequencies, which is left out, and can change the value by a third or more. The widths and the four-phonon share may be too high, and the conductivity too low, since the crystal has stiff bonds, with phonons up to 1314 cm⁻¹, and where such bonds swing, as in a molecular ion, this method can overstate four-phonon scattering.", "A separate calculation of its harmonic spectrum, by frozen waves, found no imaginary mode at its own wavevectors."]}, "run_times": {"this_property": ["Drawing of randomly displaced supercells: 4 s on 4 vCPUs (AMD EPYC).", "r²SCAN+U single point, 44 runs (spin-polarised): from 63 s (144 atoms, 3 k-points) to 6.9 min (180 atoms, 12 k-points) on 16 vCPUs (AMD EPYC), summing to 93 min.", "PBEsol+U single point, 2 runs (36 atoms, 3×3×3 k-mesh, spin-polarised): 33 to 50 s each on 4 vCPUs (AMD EPYC).", "PBEsol+U single point (36 atoms, 75 k-points, spin-polarised): 24 s on 16 vCPUs (AMD EPYC).", "PBEsol+U search for the lowest filling of the orbitals (36 atoms, 9 k-points, spin-polarised, light settings): 25 s on 4 vCPUs (AMD EPYC).", "PBEsol+U relaxation (36 atoms, 36 k-points, spin-polarised, 6 steps): 32 s on 16 vCPUs (AMD EPYC).", "PBEsol+U single point with band energies, 2 runs (36 atoms, 75 k-points, spin-polarised): 34 s (bands at 4 k-points) and 46 s (bands at 45 k-points) on 16 vCPUs (AMD EPYC).", "PBEsol+U DFPT permittivity and Born charges with their ground state (36 atoms, 48 k-points, further k-points of its own for the field's response, spin-polarised): 4.6 min on 16 vCPUs (AMD EPYC).", "phono3py and FourPhonon, phonon Boltzmann transport with three-phonon scattering and randomly sampled four-phonon processes, after a fit of force constants to given forces (18 atoms, 330 three-phonon q-points): 9.6 min on 16 vCPUs (AMD EPYC).", "Together these used 29 vCPU-hours."]}}